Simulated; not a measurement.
{"formula": "C7H3N2NaO6", "space_group": "P3_121", "property": "band gap", "method": {"name": "HSE06, without phonons or spin–orbit coupling, but for the values that name the coupling", "program": "dft", "known_error": "In our tests on 150 semiconductors to which it gave 1 to 4 eV, HSE06 missed the measured gap by 0.3 eV on average, and was up to about 1 eV too narrow in ionic ones."}, "notes": ["HSE06's band edges were sought on its k-mesh, at points where the ground state's bands lie at or near their edges, and where its own levels pointed to a narrower gap. So a place that symmetry doesn't fix is usually taken from those bands, and is only rough.", "Coordinates of k are in the reciprocal axes of the conventional cell."], "structure": {"cell": {"a": 10.642, "c": 6.269}, "sites": [["Na", "3a", 0.1285, 0, "1/3"], ["C", "3b", 0.2, 0, "5/6"], ["C", "3b", 0.3421, 0, "5/6"], ["C", "3b", 0.6066, 0, "5/6"], ["C", "6c", 0.0723, 0.574, 0.3212], ["C", "6c", 0.0732, 0.4443, 0.325], ["O", "6c", 0.0667, 0.1801, 0.316], ["O", "6c", 0.1664, 0.8034, 0.4636], ["O", "6c", 0.1914, 0.6442, 0.6445], ["N", "6c", 0.1491, 0.6813, 0.4882], ["H", "3b", 0.708, 0, "5/6"], ["H", "6c", 0.1307, 0.4228, 0.4488]], "relaxed_in": "r²SCAN+rVV10", "starting_structure": "a measured one from the Crystallography Open Database"}, "values": {"band_gap_eV": 3.57, "gap_type": "indirect, but nearly direct", "valence_top_at": "M", "conduction_bottom_at": "near k = (0, 0, 0.1)", "least_direct_gap_eV": 3.6, "least_direct_gap_at": "M", "band_gap_with_spin_orbit_eV": 3.57}, "ground_state": {"method": "r²SCAN+rVV10", "program": "dft", "energy_above_hull_meV_per_atom": 509, "band_gap_eV": 2.26, "magnetic_order": "none"}, "notes_on_the_results": {"notes": ["Spin–orbit coupling doesn't change the gap in r²SCAN on this structure, and so is taken not to change HSE06's."]}, "run_times": {"this_property": ["HSE06 single point with band energies (57 atoms, 18 k-points, bands at 4 k-points): 90 s on 16 vCPUs (AMD EPYC).", "r²SCAN single point (57 atoms, 18 k-points): 23 s on 4 vCPUs (AMD EPYC).", "r²SCAN single point (57 atoms, 72 k-points): 18 s on 16 vCPUs (AMD EPYC).", "r²SCAN single point with band energies, 2 runs (57 atoms, 18 k-points): 15 s (bands at 18 k-points) and 26 s (bands at 38 k-points) on 16 vCPUs (AMD EPYC).", "r²SCAN+SOC single point with band energies (57 atoms, 18 k-points, with a search for the band edges over many further k-points): 2.0 min on 16 vCPUs (AMD EPYC).", "Together these used 73 vCPU-minutes.", "Of these, the runs added for a study of the band edges with spin–orbit coupling (methods run: r²SCAN, r²SCAN+SOC) used 49 vCPU-minutes.", "A calculation may also rest on runs that weren't added for it."]}}